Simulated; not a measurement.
{"formula": "Rb2UI2Cl4", "space_group": "I4/mmm", "property": "magnetic ground state among collinear orders", "method": {"name": "r²SCAN+U (U = 1 eV on uranium)", "program": "dft", "known_error": "On oxides and halides of Ce and uranium we have tested it on only two measured magnets, which are too few to give its error."}, "notes": ["The moments are spins alone, and a site's is that within a sphere whose radius is about 0.4 of its atom's shortest bond.", "The values with spin–orbit coupling rest on a further run, with no atom moved and the spins started along c. All the others leave it out. A small change in an actinide's spin doesn't show that the coupling matters little.", "The moments on uranium are the spins alone, without the orbital moment, which opposes the spin and is usually as large or larger. The real moments on uranium, and their order, may be quite different, or they may vanish.", "In our tests on UO₂, CeO₂ and CeF₃, the gap in r²SCAN+U was about 1 to 3 eV too narrow (against the measured gaps in Chen and Kaltsoyannis, J. Phys. Chem. C 126, 11426, 2022; Lukens et al., Chemical Science, 2023; and Itoh et al., Journal of Luminescence, 2009).", "With spin–orbit coupling a gap in r²SCAN+U is usually too narrow, so it needn't be nearer the real one than the gap without."], "caution": "Some of these results are doubtful; see the notes after them.", "structure": {"cell": {"a": 7.665, "c": 11.626}, "sites": [["Rb", "4d", 0, 0.5, 0.25], ["U", "2a", 0, 0, 0], ["I", "4e", 0, 0, 0.264], ["Cl", "8h", 0.2398, 0.2398, 0]], "relaxed_in": "r²SCAN+U (U = 1 eV on uranium)", "starting_structure": "a calculated one from the Alexandria database"}, "values": {"magnetic_order": "ferromagnetic", "kind_of_order_is_decided_in_this_method": false, "net_moment_μB_per_formula_unit": 2.0, "magnetisation_T": 0.068, "site_moments_μB": {"U": 1.86}, "with_spin_orbit": {"sizes_of_spin_moments_μB": {"U": 1.73}, "net_spin_moment_μB_per_formula_unit": 1.88}, "without_it_on_the_same_k_points": {"sizes_of_spin_moments_μB": {"U": 1.86}, "net_spin_moment_μB_per_formula_unit": 2.0}, "list_of_orders": [{"order": "parallel spins", "energy_meV_per_magnetic_atom": 0}, {"order": "spins opposed in all of the U–U pairs at 7.67 Å and half at 7.95 Å", "energy_meV_per_magnetic_atom": 0.0}, {"order": "spins opposed in half of the U–U pairs at 7.67 Å and half at 7.95 Å", "energy_meV_per_magnetic_atom": 0.1}, {"order": "spins opposed in none of the U–U pairs at 7.67 Å and all at 7.95 Å", "energy_meV_per_magnetic_atom": 0.3}]}, "ground_state": {"method": "r²SCAN+U", "program": "dft", "energy_above_hull_meV_per_atom": 15}, "notes_on_the_results": {"notes": ["By their coarse meshes of k-points, the list's energies can be several meV off.", "The magnetic order is undecided, since the lowest states are too close to rank with confidence. One of them has opposed spins and no net moment, and the values are for another. The spins lie 7.7 Å or more apart and hardly couple, so they would be paramagnetic at all but the lowest temperatures.", "This is the lowest state found from five collinear starts. The list's distances and energies, per U, are from rougher runs with fewer k-points, on the structure relaxed from parallel spins. With the full k-points, and relaxed only where that promised a gain, the best other state lies 0.1 meV per U higher. The list leaves out the state without moments, which lies at +1222.", "The electrons with a U may settle in several states, and this is the lowest that a search found in this cell. A run that starts from free atoms' orbitals, with high parallel spins, ends instead in a metal. That lies 61 meV per atom above the lowest state that a search of the orbitals finds, with both on a starting guess that a learned potential had relaxed and DFT hadn't."]}}